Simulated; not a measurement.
{"formula": "LaBiSb", "space_group": "Cmcm", "property": "relaxed structure and formation energy", "method": {"name": "r²SCAN+rVV10", "program": "dft"}, "notes": ["A learned potential took the relaxation's first steps, and DFT finished it. No distortion of lower symmetry was looked for, except any that an order of spins or orbitals brings, so the crystal may be unstable against one.", "The values with spin–orbit coupling rest on a further run, with no atom moved. All the others leave it out.", "The hull is built from a list of measured and predicted phases of these elements, in the same method. Most of those were relaxed by a learned potential and then loosely by DFT, which in a few left the potential's cell as it was.", "Without spin–orbit coupling, which lowers free atoms of Tl, Pb, Bi and Po, the cohesive energy is too high.", "The states at the Fermi level are averaged over about 0.1 eV.", "The formation energy is relative to double hcp La, rhombohedral Bi and rhombohedral Sb."], "structure": {"cell": {"a": 4.628, "b": 17.494, "c": 4.543}, "sites": [["La", "4c", 0, 0.1092, 0.25], ["Bi", "4c", 0, 0.4328, 0.25], ["Sb", "4c", 0, 0.7499, 0.25]], "relaxed_in": "r²SCAN+rVV10", "before_relaxation": {"source": "a calculated one from the Alexandria database", "space_group": "Cmcm", "cell": {"a": 4.613, "b": 17.595, "c": 4.601}, "sites": [["La", "4c", 0, 0.1077, 0.25], ["Bi", "4c", 0, 0.4315, 0.25], ["Sb", "4c", 0, 0.7503, 0.25]]}}, "values": {"formation_energy_eV_per_atom": -0.925, "energy_above_hull_meV_per_atom": 88, "cohesive_energy_eV_per_atom": 4.12, "band_gap_eV": 0.0, "states_at_fermi_level_per_eV_per_atom": 0.44, "unenhanced_sommerfeld_coefficient_mJ_per_K2_per_mol_of_atoms": 1.04, "density_g_per_cm3": 8.48, "volume_Å3_per_atom": 30.65, "magnetic_order": "none", "formation_energy_with_spin_orbit_eV_per_atom": -0.934, "band_gap_with_spin_orbit_eV": 0.0, "states_at_fermi_level_with_spin_orbit_per_eV_per_atom": 0.43, "dimensions_of_bonding": 3, "is_polar": false, "nearest_neighbours_Å": {"Sb–Sb": 3.24, "Bi–Bi": 3.27, "La–Bi": 3.32}, "neighbours": {"La": "6 Bi (4 at 3.32 and 2 at 3.86 Å) and 4 Sb (2 at 3.35 and 2 at 3.38 Å)", "Bi": "2 Bi at 3.27 Å and 6 La (4 at 3.32 and 2 at 3.86 Å)", "Sb": "4 Sb at 3.24 Å and 4 La (2 at 3.35 and 2 at 3.38 Å)"}, "shortest_distances_of_other_pairs_Å": {"Bi–Sb": 3.92}, "lowest_mixture_of_other_formulas": [{"formula": "LaSb", "space_group": "Fm-3m", "share_of_atoms": 0.667, "formation_energy_eV_per_atom": -1.52, "structure_is_from": "the Materials Project"}, {"formula": "Bi", "share_of_atoms": 0.333}], "energy_above_that_mixture_meV_per_atom": 88}, "notes_on_the_results": {"notes": ["Another structure of this formula, one from Alexandria in space group Cmcm too but with its atoms arranged differently, lies 27 meV per atom below the crystal. That structure has a formation energy of −0.953 eV per atom and 30.8 Å³ per atom, and is listed with 6 atoms in its primitive cell. On its own mesh of k-points, that structure's gap is zero in r²SCAN+rVV10.", "No lower state came from starting with parallel spins."], "on_the_method": {"known_error": "On compounds with a large volume per atom in our tests, it missed measured formation enthalpies by 0.06 eV per atom and volumes by 1.7% on average. Its competing phases and elements may have used any of our builds. Put on one zero, their energies agreed within 0.13 meV per atom in nine of ten, but about one magnetic run in fifty ended in another state."}}, "run_times": {"relaxation_and_ground_state": ["The learned potential PET-MAD, first guess at the structure, which DFT may not use (6 atoms): 11 s on 4 vCPUs (AMD EPYC).", "r²SCAN+rVV10 single point, 5 runs (6 atoms): from 11 s (160 k-points, light settings) to 37 s (512 k-points) on 4 vCPUs (Intel Xeon), summing to 1.8 min.", "r²SCAN+rVV10 relaxation, 2 runs (6 atoms): 15 s (512 k-points, 5 steps) and 16 s (224 k-points, 6 steps) on 16 vCPUs (Intel Xeon).", "r²SCAN+rVV10 single point with band energies (6 atoms, 280 k-points, bands at 220 k-points): 10 s on 16 vCPUs (Intel Xeon).", "r²SCAN+rVV10 single point with density of states (6 atoms, 100 k-points, 800-point k-mesh for the density of states): 8 s on 16 vCPUs (Intel Xeon).", "r²SCAN+rVV10+SOC single point with density of states (6 atoms, 100 k-points, 800-point k-mesh for the density of states): 30 s on 16 vCPUs (Intel Xeon).", "Together these used 29 vCPU-minutes."]}}